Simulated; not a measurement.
{"material": "amorphous Al₃₅Ti₃₅Ta₃₀ oxide", "family": "amorphous high-κ oxides", "design": {"base": "Ti", "second": "Al", "second_percent": 35, "third": "Ta", "third_percent": 30, "fourth": null, "fourth_percent": 0, "nitrogen": 0}, "nominal_atomic_percent": {"Al": 11.76, "O": 66.39, "Ta": 10.08, "Ti": 11.76}, "method": "One cell of this glass, which learned potentials quenched from the melt and DFT then relaxed. One cell's values scatter about the glass's. Springs kept the hot anions from pairing. So fast a quench leaves more disorder than a real glass has, and the composition may really crystallise or unmix. VASP then calculated the cells in r²SCAN+rVV10 at one k-point, without spin. A cell counts as relaxed if no force is over 0.15 eV/Å. A learned potential proposes how the ions follow a strain or a field, and directions in which it slides are pinned. That can leave one cell's modulus a fifth too high. The moduli are Voigt's averages, an upper bound. Neighbours are counted within 1.32 times the cation's usual distance to its three nearest anions, and their means are over the cations. The mean bond length averages each kind of bond's median. The formation energy is from the elements' crystals and molecules, whose runs had their own cutoff and k-meshes, with no correction. The electrons' responses are plain r²SCAN's. The spectrum is of independent electrons on a finer mesh, with the empty bands raised by HSE06's shift. Tauc's line is fitted where α is 30,000 to 200,000 per cm, and no gap is given where it ends well below the cells' lowest transitions. The index is at 633 nm, from ε∞ in a finite field, with that spectrum's dispersion.", "check_against_measurements": {"summary": "Against measurements on dense films and bulk glasses of oxides and oxynitrides, this method's mean error, and its root-mean-square error in a change, were: density 1% low and 5% (45 cases); Young's modulus 18% low and 21% (29 cases); index 1% high and 3% (34 cases); dielectric constant κ 3% low and 37% (76 cases); Tauc gap 13% low and 23% (31 cases, and 1 with no value). Over amorphous materials of all sorts, they were 1% high and 2% for 50 bond lengths, and 1% high and 13% for 53 coordination numbers. No formation energy or thermal conductivity was compared.", "properties": {"density": {"bar": "met", "least_change_taken_as_resolved": "12%"}, "Young's modulus": {"bar": "missed, with an error in a change of 21% (23% among films), against a bar of 11% and 64% for predicting no change", "least_change_taken_as_resolved": "26%"}, "refractive index": {"bar": "missed, with an error in a change of 4.1% among films, against a bar of 3.5% and 19% for predicting no change", "least_change_taken_as_resolved": "7%"}, "dielectric constant κ": {"bar": "missed, with an error in a change of 37% (45% among films), against a bar of 15% and 90% for predicting no change", "least_change_taken_as_resolved": "57%"}, "Tauc gap": {"bar": "missed, with an error in a change of 23%, against a bar of 9% and 39% for predicting no change", "least_change_taken_as_resolved": "26%"}, "mean bond length": {"bar": "missed, with an error in a change of 2.7% among films, against a bar of 2% and 22% for predicting no change", "least_change_taken_as_resolved": "4%"}, "mean coordination number": {"bar": "missed, with an error in a change of 13% (15% among films), against a bar of 10% and 69% for predicting no change", "least_change_taken_as_resolved": "17%"}}}, "atoms_in_the_cell": {"Al": 12, "O": 67, "Ta": 10, "Ti": 12}, "density_g_per_cm3": 5.449, "youngs_modulus_gpa": 134.955, "mean_coordination": 5.529, "mean_bond_length_angstrom": 1.932, "formation_energy_ev_per_atom": -3.178, "static_dielectric_constant": 20.802, "refractive_index": 2.14, "tauc_gap_ev": 4.228, "bulk_modulus_gpa": 112.023, "shear_modulus_gpa": 51.937, "electronic_dielectric_constant": 4.38, "hse06_gap_between_levels_at_gamma_ev": 4.062, "failures": [], "structure_from_the_learned_potential": {"cubic_cell_side_angstrom": 10.503, "positions_angstrom": {"Al": [[8.017, 5.778, 3.51], [6.446, 4.528, 7.902], [6.326, 8.127, 2.076], [0.562, 4.246, 9.015], [4.721, 10.366, 8.581], [6.25, 10.395, 5.544], [3.808, 8.41, 6.381], [9.726, 7.258, 9.017], [8.778, 9.463, 4.202], [7.145, 1.947, 9.222], [0.375, 3.038, 1.345], [9.649, 0.18, 1.626]], "O": [[0.409, 10.273, 6.787], [0.536, 3.056, 7.748], [7.345, 2.354, 2.788], [5.414, 1.6, 1.725], [4.608, 8.85, 9.725], [2.052, 2.57, 10.106], [7.714, 4.831, 1.818], [7.037, 5.5, 9.452], [8.176, 0.398, 0.704], [6.529, 6.626, 3.074], [2.287, 7.892, 5.63], [4.533, 7.871, 2.328], [9.622, 1.897, 5.659], [0.779, 7.889, 8.467], [4.059, 7.241, 7.703], [4.145, 6.294, 4.977], [5.909, 2.825, 8.322], [4.096, 2.206, 4.429], [1.722, 6.887, 0.538], [7.554, 9.016, 3.024], [7.84, 9.564, 5.709], [8.623, 1.507, 8.399], [5.499, 4.219, 6.171], [9.412, 6.567, 2.863], [6.124, 9.732, 1.23], [2.127, 9.499, 10.154], [9.599, 6.501, 0.216], [8.308, 4.36, 4.57], [5.156, 4.214, 2.984], [8.913, 0.536, 3.275], [2.281, 4.72, 9.328], [0.826, 0.669, 9.043], [4.173, 6.631, 0.06], [10.45, 9.05, 4.292], [2.803, 1.911, 2.156], [7.984, 6.708, 5.246], [0.112, 5.38, 5.554], [7.309, 3.102, 0.059], [6.608, 8.488, 8.365], [2.271, 4.196, 4.271], [8.756, 7.297, 7.45], [8.958, 8.853, 9.522], [5.648, 0.067, 3.822], [6.725, 7.612, 0.314], [3.361, 5.57, 2.309], [4.711, 4.971, 8.556], [9.926, 8.981, 1.511], [3.58, 10.253, 1.439], [0.49, 1.205, 1.177], [6.793, 1.747, 5.402], [3.242, 9.681, 7.543], [6.362, 0.369, 9.256], [10.083, 5.541, 8.321], [1.836, 8.68, 2.151], [10.027, 3.011, 2.895], [2.903, 10.143, 4.178], [10.026, 3.816, 10.47], [1.723, 4.143, 1.574], [3.548, 2.744, 7.313], [8.062, 4.181, 7.239], [4.455, 3.755, 0.391], [6.249, 6.324, 7.251], [5.477, 8.701, 5.84], [3.837, 1.141, 9.522], [2.458, 5.29, 6.719], [1.321, 6.822, 3.511], [5.196, 0.551, 6.883]], "Ta": [[7.294, 9.382, 10.1], [3.71, 3.173, 9.166], [2.307, 0.818, 0.341], [0.19, 7.34, 1.795], [10.181, 1.469, 7.455], [1.444, 9.552, 8.202], [8.724, 2.578, 4.126], [5.066, 2.385, 6.064], [5.484, 7.006, 9.171], [9.058, 5.566, 6.543]], "Ti": [[1.656, 8.709, 4.052], [3.182, 3.658, 2.87], [4.168, 5.565, 6.776], [6.094, 3.253, 1.567], [3.948, 0.667, 3.168], [2.771, 5.414, 0.514], [3.314, 8.392, 0.857], [6.908, 0.438, 2.382], [4.773, 6.133, 3.294], [8.348, 4.903, 0.183], [1.794, 5.812, 5.035], [7.137, 7.846, 6.527]]}}, "structure_relaxed_by_dft": {"cubic_cell_side_angstrom": 10.482, "positions_angstrom": {"Al": [[8.009, 5.773, 3.504], [6.429, 4.511, 7.882], [6.311, 8.117, 2.067], [0.565, 4.228, 8.982], [4.709, 10.348, 8.575], [6.231, 10.372, 5.525], [3.797, 8.402, 6.373], [9.703, 7.233, 8.994], [8.763, 9.438, 4.195], [7.134, 1.942, 9.21], [0.368, 3.036, 1.338], [9.628, 0.183, 1.625]], "O": [[0.398, 10.222, 6.781], [0.558, 3.044, 7.716], [7.315, 2.351, 2.777], [5.4, 1.599, 1.7], [4.588, 8.841, 9.727], [2.041, 2.575, 10.078], [7.712, 4.83, 1.815], [7.01, 5.5, 9.434], [8.154, 0.422, 0.706], [6.522, 6.62, 3.059], [2.281, 7.872, 5.633], [4.518, 7.848, 2.315], [9.607, 1.883, 5.642], [0.792, 7.83, 8.462], [4.059, 7.23, 7.691], [4.126, 6.266, 4.966], [5.884, 2.815, 8.317], [4.097, 2.205, 4.402], [1.754, 6.894, 0.575], [7.544, 9.008, 3.007], [7.82, 9.544, 5.695], [8.608, 1.498, 8.397], [5.487, 4.207, 6.174], [9.407, 6.56, 2.879], [6.105, 9.718, 1.22], [2.106, 9.469, 10.14], [9.587, 6.483, 0.22], [8.286, 4.364, 4.582], [5.163, 4.209, 2.991], [8.892, 0.537, 3.276], [2.276, 4.721, 9.304], [0.819, 0.655, 9.031], [4.168, 6.616, 0.062], [10.427, 9.001, 4.255], [2.781, 1.903, 2.148], [7.959, 6.712, 5.228], [0.102, 5.411, 5.528], [7.304, 3.103, 0.056], [6.577, 8.478, 8.348], [2.258, 4.191, 4.271], [8.729, 7.282, 7.432], [8.955, 8.832, 9.493], [5.638, 0.067, 3.804], [6.728, 7.597, 0.318], [3.366, 5.541, 2.297], [4.701, 4.963, 8.543], [9.883, 8.968, 1.481], [3.574, 10.227, 1.439], [0.476, 1.217, 1.175], [6.791, 1.737, 5.387], [3.252, 9.665, 7.543], [6.343, 0.369, 9.245], [10.041, 5.515, 8.305], [1.803, 8.723, 2.154], [9.987, 3.021, 2.876], [2.933, 10.114, 4.2], [10.014, 3.809, 10.437], [1.711, 4.142, 1.58], [3.528, 2.728, 7.293], [8.042, 4.145, 7.239], [4.442, 3.765, 0.404], [6.241, 6.302, 7.236], [5.459, 8.686, 5.824], [3.825, 1.14, 9.516], [2.444, 5.288, 6.713], [1.363, 6.813, 3.49], [5.195, 0.553, 6.878]], "Ta": [[7.294, 9.369, 10.081], [3.697, 3.171, 9.141], [2.288, 0.819, 0.341], [0.198, 7.345, 1.801], [10.167, 1.456, 7.444], [1.444, 9.501, 8.189], [8.696, 2.568, 4.121], [5.055, 2.373, 6.047], [5.482, 6.978, 9.154], [9.022, 5.54, 6.52]], "Ti": [[1.67, 8.706, 4.033], [3.173, 3.644, 2.885], [4.156, 5.556, 6.762], [6.073, 3.256, 1.554], [3.937, 0.65, 3.14], [2.772, 5.384, 0.52], [3.324, 8.364, 0.816], [6.902, 0.441, 2.372], [4.772, 6.117, 3.284], [8.343, 4.894, 0.178], [1.793, 5.819, 5.033], [7.129, 7.838, 6.513]]}}, "run_times": ["melt and quench on the learned potential PET-MAD-S 1.6 (with VASP's single points, to correct its pressure), 6 runs (99 to 101 atoms): 7,294 to 8,569 s each on 4 vCPUs (AMD EPYC).", "r²SCAN+rVV10 relaxation in VASP, 6 runs (99 to 101 atoms): 817 to 2,281 s each on 16 vCPUs (AMD EPYC, Intel Xeon).", "r²SCAN response to a field in VASP, 4 runs (101 atoms): 1,600 to 1,848 s each on 16 vCPUs (AMD EPYC).", "r²SCAN+rVV10 force constants in VASP, 4 runs (101 atoms): 624 to 865 s each on 16 vCPUs (AMD EPYC, Intel Xeon).", "r²SCAN+rVV10 elastic constants in VASP, 6 runs (99 to 101 atoms): 756 to 1,245 s each on 16 vCPUs (AMD EPYC, Intel Xeon).", "HSE06 levels in VASP, 4 runs (101 atoms): 162 to 254 s each on 16 vCPUs (AMD EPYC).", "r²SCAN optical spectrum in VASP, 4 runs (101 atoms): 513 to 1,344 s each on 16 vCPUs (AMD EPYC, Intel Xeon)."]}